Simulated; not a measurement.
{"material": "amorphous Ta₆₄Hf₃₆ oxide", "nominal_atomic_percent": {"Hf": 10.84, "O": 69.88, "Ta": 19.28}, "how_its_cells_were_made": "The learned potential PET-MAD-S 1.6 cooled 6 melts of about 102 atoms (starting temperature 4400 to 4500 K) at 96 to 99 K/ps, with its pressure corrected to DFT's, to 45% of their starting temperature, and then to 300 K in a few ps. VASP, in r²SCAN+rVV10 without spin, then relaxed each glass's atoms and volume at 0 K. Springs kept the hot anions from pairing. So fast a quench leaves more disorder than a real glass has, and the composition may really crystallise or unmix.", "cell": "Number 3 of 6. One cell's values scatter about the glass's.", "atoms_in_the_cell": {"Hf": 11, "O": 72, "Ta": 20}, "structure": {"method": "A learned potential's quench, last relaxed in r²SCAN+rVV10 by our DFT code.", "cubic_cell_side_angstrom": 10.931, "positions_angstrom": {"Hf": [[2.45, 2.48, 5.21], [8.95, 7.26, 2.49], [9.72, 10.43, 3.44], [10.93, 4.91, 1.52], [8.25, 5.36, 10.55], [8.47, 2.55, 2.41], [2.69, 2.29, 8.74], [3.2, 7.83, 1.13], [0.97, 7.93, 4.01], [5.33, 7.13, 8.53], [0.13, 0.99, 0.78]], "O": [[6.26, 0.48, 8.62], [8.05, 3.24, 4.49], [4.7, 2.93, 1.47], [5.59, 8.98, 9.56], [9.5, 1.65, 10.41], [8.37, 8.84, 7.12], [10.44, 8.61, 2.76], [4.03, 1.14, 9.7], [9.58, 4.71, 5.75], [7.23, 2.04, 0.61], [9.29, 0.71, 1.82], [5.12, 8.42, 1.18], [9.41, 4.42, 9.18], [3.05, 9.47, 10.31], [2.74, 0.34, 4.88], [0.73, 1.39, 5.97], [9.39, 1.13, 4.51], [5.94, 2.83, 6.72], [9.03, 2.48, 6.9], [0.73, 5.5, 7.74], [7.83, 6.39, 3.96], [4.04, 5.93, 1.5], [0.26, 9.89, 4.84], [6.13, 7.78, 6.64], [8.91, 0.53, 8.33], [4.18, 7.13, 4.21], [3.53, 2.49, 6.91], [4.39, 0.12, 2.36], [0.66, 2.93, 0.92], [6.47, 4.45, 10.7], [2.9, 3.37, 10.46], [8.22, 9.16, 4.22], [1.27, 7.98, 0.44], [0.63, 0.25, 2.65], [3.51, 4.27, 5.12], [2.05, 4.44, 2.38], [3.75, 6.68, 9.87], [5.62, 5.12, 8.33], [2.77, 2.19, 3.25], [3.03, 4.39, 8.24], [0.39, 10.62, 10.26], [6.02, 5.16, 5.81], [6.27, 10.74, 0.37], [2.35, 8.79, 5.63], [0.87, 3.74, 5.34], [9.58, 6.42, 0.75], [7.07, 4.06, 2.41], [10.21, 8.2, 9.46], [9.15, 4.0, 1.0], [5.29, 9.42, 4.99], [0.17, 9.9, 7.65], [2.31, 1.01, 1.05], [3.97, 6.44, 6.93], [7.13, 7.08, 9.82], [7.61, 2.48, 8.99], [1.11, 5.42, 10.65], [10.66, 7.38, 5.56], [2.62, 0.1, 7.85], [4.12, 8.97, 7.63], [1.83, 6.12, 4.86], [5.18, 4.92, 3.39], [0.66, 2.4, 8.72], [1.77, 7.66, 8.56], [2.53, 9.22, 2.65], [2.13, 6.9, 2.6], [6.95, 6.49, 1.34], [7.13, 0.14, 6.08], [8.16, 9.81, 10.04], [8.05, 8.86, 1.55], [6.8, 1.34, 3.06], [10.27, 3.25, 3.22], [10.56, 6.08, 3.11]], "Ta": [[2.62, 2.91, 1.29], [3.27, 5.57, 3.56], [5.73, 4.99, 1.37], [10.03, 2.85, 5.09], [1.06, 8.87, 9.83], [2.1, 5.85, 9.17], [1.38, 10.51, 6.29], [2.58, 0.13, 2.95], [9.73, 2.64, 8.77], [4.17, 8.09, 5.84], [7.2, 1.64, 7.25], [5.7, 1.24, 1.64], [9.35, 9.56, 8.46], [0.27, 5.65, 5.96], [4.19, 10.29, 9.06], [7.06, 9.24, 5.66], [7.59, 0.78, 10.1], [6.73, 8.53, 0.27], [6.97, 4.82, 4.3], [4.61, 4.39, 6.94]]}}, "density": {"method": "The volume that VASP's r²SCAN+rVV10 gave after the learned potential's quench.", "known_error": "It was 4% from the measured density (root mean square) in 45 oxide glasses and dense films.", "g_per_cm3": 8.56}, "thermal_conductivity": {"method": "Calculated by the harmonic theory of Allen and Feldman, in r²SCAN+rVV10 without spin, by our plane-wave PAW DFT code. That relaxed the cell's atoms again at its volume, to 0.003 eV/Å, and found its force constants by perturbation theory, at 500 eV and Γ. They were interpolated to 4×4×4 wavevectors, with the long-ranged forces of the Born charges. A mode's diffusivity sums its couplings to the others by the heat flux, and we gave that sum's delta function a Gaussian's standard deviation of 1.1 meV, which is four spacings of the lower half of the modes. The modes have Bose–Einstein statistics, and the structure is frozen at every temperature. Anharmonicity, the long free paths of sound waves, any electrons' heat and a film's interfaces are left out.", "known_error": "It usually reads low, and it failed its check on films. For about 55 bulk oxide glasses at room temperature, it gave a median 0.8 of the measured value, and 0.65 to 1.1 for eight in ten. About a quarter of those were measured as diffusivities, which we multiplied by our own heat capacities. For 19 oxide and nitride films the median was 0.8 too, but that range was 0.5 to 1.6, and it predicted the changes between one laboratory's films no better than assuming none. In–Zn and In–Ga–Zn oxides read 0.45 to 0.75, and no oxide of Hf or Zr could be checked. Other temperatures are nearly unchecked, and the cold values can be much lower still, as Si₃N₄'s was at 100 K.", "at_300_k_w_per_m_k": 0.75, "along_x_y_and_z_at_300_k_w_per_m_k": [0.785, 0.761, 0.705], "by_temperature_w_per_m_k": {"100 K": 0.367, "150 K": 0.501, "200 K": 0.608, "250 K": 0.689, "300 K": 0.75, "400 K": 0.831, "500 K": 0.878, "600 K": 0.907}}, "dielectric_response": {"method": "Perturbation theory in r²SCAN+rVV10 by our DFT code, on a shifted 2×2×2 mesh, with the ions' part from the harmonic modes at Γ. One soft mode can dominate that part in a cell.", "known_error": "These weren't themselves checked against measurements. In 356 oxide cells both constants were a median 2% above those of a method in VASP, whose static constant erred by about 25% against measured oxides. That one was 1.6 to 1.8 times too high for five of nine films with much La or Zr, and only 0.4 to 0.6 of the four highest measured constants, those of Nb₂O₅, SrTa₂O₆, LaLuO₃ and a bismuth borate.", "electronic_dielectric_constant": 4.48, "static_dielectric_constant": 22.1, "mean_born_charges_e": {"Hf": 5.21, "O": -2.45, "Ta": 5.95}}, "run_times": ["r²SCAN+rVV10 relaxation, perturbation theory with a field and Allen–Feldman sums in our DFT code (103 atoms): 658 s on 16 vCPUs (AMD EPYC)."]}